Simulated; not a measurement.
{"material": "amorphous Ti₀.₉Y₀.₁O₁.₉₅ on SiGe₃", "family": "amorphous insulators on silicon, germanium and other cubic channels", "design": {"channel": "SiGe3", "host": "Ti", "guest": "Y", "share": 0.1, "nitrogen": 0}, "what": "one periodic stack of amorphous Ti₀.₉Y₀.₁O₁.₉₅ and SiGe₃(001), with two interfaces", "formula": "Ti37Y4Ge64O96Si24", "method": "A stack is periodic, with two abrupt interfaces on SiGe₃(001), and has no native oxide, interlayer, hydrogen or fixed charge. The insulator has just enough extra anions to take the electrons of the faces' cut bonds. The channel is an unstrained, ordered cell of eight atoms, and not a random alloy. The insulator was melted and quenched between the faces by the learned potential PET-MAD, with every mass set to 25 u, under restraints that keep the channel whole, its back bonds free of anions, the anions apart and the film unpolarised. Then r²SCAN relaxed it for up to about eight steps at one k-point, with the channel's inner planes held, and lined up the two sides by the potentials at their atoms. The insulator's edges are medians over 6 cells of the glass alone, which PET-MAD quenched and r²SCAN relaxed. They are from PBE0 with 1/ε∞ of exact exchange, in one snapshot of PET-MAD's zero-point and 300 K vibrations. The channel's edges are HSE06's at r²SCAN's lattice, with the valence edge raised as spin–orbit coupling raises r²SCAN's. The code is our DFT code, but for the channel's lattice and spin–orbit shift and the glass's ε∞, which are VASP's.", "check_against_measurements": {"summary": "This method failed its check, against internal photoemission from one group on 12 channels and photoemission from seven groups on silicon. Between channels, a change in the insulator's conduction edge over the channel's valence edge was 0.68 eV off (root mean square), where 0.5 was allowed and predicting no change gives 0.70. A change of insulator was 0.69 eV off for electrons, against 0.64, and 0.87 for holes, against 0.92. Without silica, both were about twice as far off as predicting no change. Against internal photoemission, the conduction edges of insulators other than silica lay 0.5 eV too low on silicon, on average, and 0.5 eV too high on germanium. Barriers for holes were 0.7 eV too high on average, and Al₂O₃'s and HfO₂'s on silicon 0.9 to 2.3 eV too high. Nine of the alloy channels weren't compared, SiGe among them. The channel's gap, which the barrier for electrons subtracts, is unchecked, as are the density, the permittivity and the bonds.", "properties": {}}, "caveats": ["The potential feels no long-range field, and it sets where the ions near the interface end up, and so the interface's dipole. Melting eight pairs again in r²SCAN moved their mean barriers by up to 0.7 eV, and the standard errors leave that out.", "A stack has a gap if r²SCAN gives it over 0.3 eV at its one k-point. The others are averaged in, and the mean is unsound if they are the majority.", "By our own rule, a cell is partly crystallised if its cations' strongest Bragg peak is over half a perfect crystal's. Glassy ones have 0.15 to 0.4 of it, and some lie between.", "The hybrid's gaps of these glasses can miss those of real films by about 2 eV either way. Silica's is 9.9 eV against a measured 8.9 (Afanas'ev and Stesmans, 2000)."], "this_stack": {"electron_barrier_ev": 0.784, "hole_barrier_ev": 3.059, "r2scan_gap_at_one_k_point_ev": 0.796}, "mean_of_all_stacks": {"electron_barrier_ev": 0.884, "hole_barrier_ev": 2.958, "percent_with_a_gap": 100.0}, "partly_crystallised": false, "strongest_bragg_peak_of_the_cations": 0.337, "mean_atom_of_the_channel_faces": {"bonds_to_insulator_anions": 2.125, "bonds_to_insulator_cations": 0.062, "bonds_along_the_face": 0.0, "share_with_under_four_bonds": 0.0}, "largest_force_left_ev_angstrom": 0.105, "quench_ps": 14.4, "structure_from_learned_potential": {"lattice_angstrom": [[11.229, 0.0, 0.0], [0.0, 11.229, 0.0], [0.0, 0.0, 29.868]], "sites_fractional": [["Ge", 0.0088, 0.0053, 0.4676], ["Ge", 0.2154, 0.22, 0.4725], ["Ge", 0.9695, 0.4811, 0.4651], ["Ge", 0.2571, 0.766, 0.4688], ["Ge", 0.48, 0.9755, 0.47], ["Ge", 0.7546, 0.2777, 0.4747], ["Ge", 0.508, 0.5111, 0.4589], ["Ge", 0.7151, 0.7184, 0.4755], ["Ge", 0.3688, 0.1217, 0.4251], ["Ge", 0.3634, 0.6269, 0.4196], ["Ge", 0.8604, 0.1236, 0.4271], ["Ge", 0.8576, 0.6227, 0.422], ["Si", 0.1208, 0.3718, 0.4246], ["Si", 0.1222, 0.8744, 0.4204], ["Si", 0.6295, 0.3761, 0.4189], ["Si", 0.6242, 0.8695, 0.4251], ["Si", 0.2478, 0.998, 0.3764], ["Si", 0.2437, 0.4934, 0.377], ["Si", 0.7455, 0.9951, 0.3787], ["Si", 0.7472, 0.4976, 0.3736], ["Ge", 0.9947, 0.2467, 0.3784], ["Ge", 0.9951, 0.747, 0.3774], ["Ge", 0.4979, 0.248, 0.3777], ["Ge", 0.4994, 0.7512, 0.3762], ["Ge", 0.1264, 0.1236, 0.329], ["Ge", 0.3736, 0.3764, 0.329], ["Ge", 0.1264, 0.6236, 0.329], ["Ge", 0.3736, 0.8764, 0.329], ["Ge", 0.6264, 0.1236, 0.329], ["Ge", 0.8736, 0.3764, 0.329], ["Ge", 0.6264, 0.6236, 0.329], ["Ge", 0.8736, 0.8764, 0.329], ["Ge", 0.0014, 0.9986, 0.2809], ["Ge", 0.2486, 0.2514, 0.2809], ["Ge", 0.0014, 0.4986, 0.2809], ["Ge", 0.2486, 0.7514, 0.2809], ["Ge", 0.5014, 0.9986, 0.2809], ["Ge", 0.7486, 0.2514, 0.2809], ["Ge", 0.5014, 0.4986, 0.2809], ["Ge", 0.7486, 0.7514, 0.2809], ["Ge", 0.3736, 0.1236, 0.2339], ["Ge", 0.3736, 0.6236, 0.2339], ["Ge", 0.8736, 0.1236, 0.2339], ["Ge", 0.8736, 0.6236, 0.2339], ["Si", 0.1264, 0.3764, 0.2339], ["Si", 0.1264, 0.8764, 0.2339], ["Si", 0.6264, 0.3764, 0.2339], ["Si", 0.6264, 0.8764, 0.2339], ["Si", 0.2486, 0.9986, 0.188], ["Si", 0.2486, 0.4986, 0.188], ["Si", 0.7486, 0.9986, 0.188], ["Si", 0.7486, 0.4986, 0.188], ["Ge", 0.0014, 0.2514, 0.188], ["Ge", 0.0014, 0.7514, 0.188], ["Ge", 0.5014, 0.2514, 0.188], ["Ge", 0.5014, 0.7514, 0.188], ["Ge", 0.1264, 0.1236, 0.141], ["Ge", 0.3736, 0.3764, 0.141], ["Ge", 0.1264, 0.6236, 0.141], ["Ge", 0.3736, 0.8764, 0.141], ["Ge", 0.6264, 0.1236, 0.141], ["Ge", 0.8736, 0.3764, 0.141], ["Ge", 0.6264, 0.6236, 0.141], ["Ge", 0.8736, 0.8764, 0.141], ["Ge", 0.006, 0.9957, 0.0899], ["Ge", 0.2452, 0.2531, 0.0908], ["Ge", 0.0021, 0.4961, 0.0905], ["Ge", 0.2543, 0.7498, 0.0902], ["Ge", 0.5058, 0.9907, 0.0935], ["Ge", 0.7518, 0.2535, 0.0951], ["Ge", 0.5079, 0.4925, 0.0927], ["Ge", 0.7596, 0.744, 0.0899], ["Ge", 0.378, 0.1202, 0.0509], ["Ge", 0.3792, 0.6103, 0.0449], ["Ge", 0.8678, 0.1243, 0.0478], ["Ge", 0.8694, 0.6024, 0.0387], ["Si", 0.1208, 0.3739, 0.0396], ["Si", 0.1385, 0.8792, 0.0407], ["Si", 0.6525, 0.3898, 0.0469], ["Si", 0.6361, 0.874, 0.0452], ["Si", 0.2652, 0.0137, 0.9973], ["Si", 0.2371, 0.5114, 0.9956], ["Si", 0.7263, 0.0265, 0.0005], ["Si", 0.7425, 0.4914, 0.9761], ["Ge", 0.9535, 0.2696, 0.9943], ["Ge", 0.0292, 0.7203, 0.9988], ["Ge", 0.5344, 0.2351, 0.0157], ["Ge", 0.5374, 0.7178, 0.0024], ["O", 0.0011, 0.5716, 0.5115], ["O", 0.6481, 0.4264, 0.9386], ["O", 0.0961, 0.5575, 0.778], ["O", 0.6214, 0.3392, 0.6295], ["O", 0.6529, 0.2757, 0.7252], ["O", 0.0749, 0.3282, 0.6872], ["O", 0.7729, 0.8988, 0.6857], ["Ti", 0.5485, 0.3425, 0.6837], ["O", 0.8383, 0.7127, 0.6273], ["Ti", 0.9066, 0.9262, 0.7182], ["O", 0.3578, 0.6311, 0.7349], ["O", 0.0251, 0.7566, 0.8463], ["O", 0.416, 0.2589, 0.6885], ["O", 0.2435, 0.173, 0.6337], ["O", 0.452, 0.5261, 0.894], ["Y", 0.2607, 0.5972, 0.8892], ["O", 0.2888, 0.4213, 0.6428], ["O", 0.8433, 0.9665, 0.5998], ["O", 0.4595, 0.3178, 0.9747], ["O", 0.2469, 0.4229, 0.7309], ["Ti", 0.6645, 0.1283, 0.7554], ["O", 0.5442, 0.7568, 0.6957], ["O", 0.6757, 0.4599, 0.8559], ["Ti", 0.6018, 0.3963, 0.8077], ["O", 0.6965, 0.8457, 0.7946], ["O", 0.4391, 0.5353, 0.5603], ["Ti", 0.0682, 0.3907, 0.8434], ["O", 0.6241, 0.123, 0.9868], ["O", 0.3024, 0.6523, 0.8164], ["O", 0.0194, 0.8217, 0.5935], ["O", 0.3525, 0.6628, 0.6377], ["O", 0.2116, 0.4687, 0.5451], ["O", 0.2895, 0.8009, 0.8939], ["O", 0.9023, 0.39, 0.8591], ["O", 0.2247, 0.1464, 0.7201], ["Ti", 0.7821, 0.3759, 0.8969], ["O", 0.4981, 0.498, 0.6954], ["Ti", 0.301, 0.558, 0.6792], ["Ti", 0.5348, 0.8725, 0.8155], ["O", 0.9353, 0.5689, 0.6942], ["Ti", 0.8657, 0.0696, 0.9086], ["O", 0.2064, 0.7189, 0.5212], ["O", 0.4572, 0.8136, 0.5678], ["O", 0.6687, 0.2398, 0.8092], ["Ti", 0.4779, 0.9681, 0.5792], ["Ti", 0.2158, 0.1301, 0.5743], ["O", 0.3609, 0.9487, 0.965], ["O", 0.5224, 0.26, 0.8731], ["Ti", 0.1237, 0.5974, 0.5494], ["O", 0.0675, 0.0695, 0.5877], ["Ti", 0.9376, 0.6525, 0.8967], ["O", 0.291, 0.4691, 0.9483], ["Ti", 0.0673, 0.4666, 0.7222], ["O", 0.8199, 0.5515, 0.9265], ["Ti", 0.1242, 0.1355, 0.9133], ["O", 0.6049, 0.6094, 0.4899], ["Ti", 0.7281, 0.023, 0.6389], ["O", 0.6046, 0.8876, 0.6321], ["O", 0.0596, 0.547, 0.883], ["O", 0.968, 0.1807, 0.9437], ["Ti", 0.3751, 0.1581, 0.868], ["O", 0.6116, 0.6486, 0.6155], ["O", 0.3574, 0.909, 0.7182], ["O", 0.3172, 0.2672, 0.9057], ["O", 0.3224, 0.02, 0.5653], ["O", 0.4955, 0.034, 0.8836], ["O", 0.5049, 0.7384, 0.7796], ["Ti", 0.5502, 0.6227, 0.7324], ["O", 0.1445, 0.5936, 0.6873], ["Ti", 0.8833, 0.8477, 0.5595], ["Ti", 0.0299, 0.9602, 0.6292], ["O", 0.1652, 0.8039, 0.7733], ["O", 0.8166, 0.0884, 0.7485], ["O", 0.8799, 0.3668, 0.4885], ["Ti", 0.6307, 0.1297, 0.8577], ["O", 0.0186, 0.0174, 0.8902], ["O", 0.66, 0.5104, 0.7679], ["Ti", 0.989, 0.6757, 0.6505], ["O", 0.6537, 0.6219, 0.9781], ["O", 0.1793, 0.9353, 0.6513], ["O", 0.061, 0.5968, 0.6055], ["O", 0.9815, 0.7466, 0.942], ["Ti", 0.3619, 0.4009, 0.5442], ["O", 0.3286, 0.1892, 0.8116], ["Ti", 0.8205, 0.8518, 0.8274], ["O", 0.9954, 0.8174, 0.6866], ["Y", 0.623, 0.6289, 0.9001], ["O", 0.3678, 0.8705, 0.482], ["O", 0.6891, 0.2608, 0.5276], ["O", 0.4969, 0.7605, 0.9465], ["Y", 0.903, 0.2276, 0.7039], ["O", 0.8762, 0.6462, 0.7816], ["O", 0.7801, 0.9977, 0.8601], ["Ti", 0.0311, 0.7097, 0.7879], ["O", 0.1514, 0.6234, 0.9808], ["Ti", 0.2802, 0.0256, 0.6797], ["O", 0.8987, 0.4025, 0.7425], ["O", 0.1002, 0.2667, 0.8783], ["O", 0.4153, 0.0028, 0.6445], ["Ti", 0.4188, 0.8779, 0.9128], ["O", 0.3652, 0.8956, 0.8113], ["O", 0.7994, 0.9883, 0.9552], ["O", 0.9793, 0.0454, 0.6841], ["Ti", 0.5056, 0.9163, 0.6862], ["O", 0.944, 0.9252, 0.5122], ["O", 0.77, 0.7608, 0.5284], ["Ti", 0.6021, 0.2457, 0.5799], ["O", 0.5903, 0.0348, 0.7113], ["O", 0.5849, 0.0418, 0.8048], ["O", 0.4506, 0.2772, 0.5701], ["Ti", 0.297, 0.5045, 0.7875], ["Ti", 0.439, 0.3748, 0.92], ["O", 0.0834, 0.3106, 0.7881], ["O", 0.8443, 0.3684, 0.9683], ["O", 0.6075, 0.0894, 0.5997], ["Ti", 0.8173, 0.5448, 0.7416], ["Ti", 0.2525, 0.2967, 0.6773], ["O", 0.7104, 0.6293, 0.7029], ["O", 0.1161, 0.0564, 0.7989], ["O", 0.9318, 0.8692, 0.7781], ["O", 0.2505, 0.0501, 0.8851], ["O", 0.4493, 0.4385, 0.7948], ["Y", 0.1653, 0.9115, 0.8426], ["O", 0.7834, 0.162, 0.6539], ["O", 0.7592, 0.2027, 0.8951], ["O", 0.5346, 0.0153, 0.523], ["O", 0.2494, 0.2501, 0.53], ["Ti", 0.4641, 0.6661, 0.5934], ["Ti", 0.1882, 0.181, 0.7799], ["O", 0.1172, 0.1027, 0.4919], ["O", 0.7991, 0.7286, 0.8694], ["O", 0.2344, 0.4441, 0.8392], ["Ti", 0.6936, 0.7396, 0.6537], ["Ti", 0.3282, 0.7751, 0.7701], ["O", 0.5433, 0.8049, 0.8691], ["O", 0.1786, 0.1071, 0.9716], ["O", 0.4163, 0.403, 0.487]]}, "structure_after_r2scan": {"lattice_angstrom": [[11.229, 0.0, 0.0], [0.0, 11.229, 0.0], [0.0, 0.0, 29.868]], "sites_fractional": [["Ge", 0.0109, 0.0089, 0.4647], ["Ge", 0.2155, 0.2222, 0.4715], ["Ge", 0.9706, 0.481, 0.4639], ["Ge", 0.2579, 0.7699, 0.469], ["Ge", 0.4804, 0.9755, 0.4689], ["Ge", 0.7566, 0.2832, 0.4743], ["Ge", 0.5121, 0.5159, 0.4588], ["Ge", 0.7174, 0.72, 0.4744], ["Ge", 0.3706, 0.1244, 0.4258], ["Ge", 0.3636, 0.6285, 0.4207], ["Ge", 0.8583, 0.1255, 0.4274], ["Ge", 0.8596, 0.6235, 0.4216], ["Si", 0.1226, 0.3737, 0.4245], ["Si", 0.1243, 0.8756, 0.42], ["Si", 0.6311, 0.3797, 0.419], ["Si", 0.6247, 0.8704, 0.4251], ["Si", 0.2503, 0.9998, 0.376], ["Si", 0.2456, 0.4951, 0.3766], ["Si", 0.7457, 0.9959, 0.3781], ["Si", 0.7484, 0.4992, 0.3729], ["Ge", 0.9951, 0.2475, 0.3782], ["Ge", 0.9969, 0.7484, 0.3766], ["Ge", 0.4994, 0.2497, 0.3775], ["Ge", 0.4996, 0.7514, 0.3761], ["Ge", 0.1264, 0.1236, 0.329], ["Ge", 0.3736, 0.3764, 0.329], ["Ge", 0.1264, 0.6236, 0.329], ["Ge", 0.3736, 0.8764, 0.329], ["Ge", 0.6264, 0.1236, 0.329], ["Ge", 0.8736, 0.3764, 0.329], ["Ge", 0.6264, 0.6236, 0.329], ["Ge", 0.8736, 0.8764, 0.329], ["Ge", 0.0014, 0.9986, 0.2809], ["Ge", 0.2486, 0.2514, 0.2809], ["Ge", 0.0014, 0.4986, 0.2809], ["Ge", 0.2486, 0.7514, 0.2809], ["Ge", 0.5014, 0.9986, 0.2809], ["Ge", 0.7486, 0.2514, 0.2809], ["Ge", 0.5014, 0.4986, 0.2809], ["Ge", 0.7486, 0.7514, 0.2809], ["Ge", 0.3736, 0.1236, 0.2339], ["Ge", 0.3736, 0.6236, 0.2339], ["Ge", 0.8736, 0.1236, 0.2339], ["Ge", 0.8736, 0.6236, 0.2339], ["Si", 0.1264, 0.3764, 0.2339], ["Si", 0.1264, 0.8764, 0.2339], ["Si", 0.6264, 0.3764, 0.2339], ["Si", 0.6264, 0.8764, 0.2339], ["Si", 0.2486, 0.9986, 0.188], ["Si", 0.2486, 0.4986, 0.188], ["Si", 0.7486, 0.9986, 0.188], ["Si", 0.7486, 0.4986, 0.188], ["Ge", 0.0014, 0.2514, 0.188], ["Ge", 0.0014, 0.7514, 0.188], ["Ge", 0.5014, 0.2514, 0.188], ["Ge", 0.5014, 0.7514, 0.188], ["Ge", 0.1264, 0.1236, 0.141], ["Ge", 0.3736, 0.3764, 0.141], ["Ge", 0.1264, 0.6236, 0.141], ["Ge", 0.3736, 0.8764, 0.141], ["Ge", 0.6264, 0.1236, 0.141], ["Ge", 0.8736, 0.3764, 0.141], ["Ge", 0.6264, 0.6236, 0.141], ["Ge", 0.8736, 0.8764, 0.141], ["Ge", 0.0051, 0.9971, 0.0906], ["Ge", 0.2429, 0.2552, 0.0917], ["Ge", 0.0002, 0.4977, 0.0902], ["Ge", 0.2521, 0.7513, 0.0913], ["Ge", 0.5043, 0.9931, 0.0945], ["Ge", 0.7511, 0.2543, 0.0954], ["Ge", 0.5057, 0.4948, 0.0936], ["Ge", 0.7572, 0.7459, 0.0903], ["Ge", 0.3766, 0.1235, 0.0521], ["Ge", 0.3772, 0.6149, 0.0459], ["Ge", 0.8663, 0.1239, 0.0476], ["Ge", 0.8684, 0.6079, 0.0385], ["Si", 0.1198, 0.3763, 0.0388], ["Si", 0.1376, 0.8812, 0.0414], ["Si", 0.6483, 0.3907, 0.0479], ["Si", 0.6336, 0.8782, 0.0455], ["Si", 0.2644, 0.0161, 0.9998], ["Si", 0.2355, 0.5195, 0.9973], ["Si", 0.7217, 0.0313, 0.0006], ["Si", 0.7355, 0.4958, 0.981], ["Ge", 0.9487, 0.2717, 0.9956], ["Ge", 0.0268, 0.7261, 0.0007], ["Ge", 0.5306, 0.2387, 0.0172], ["Ge", 0.5318, 0.725, 0.004], ["O", 0.0045, 0.5758, 0.5092], ["O", 0.6416, 0.4339, 0.9408], ["O", 0.1013, 0.5732, 0.7744], ["O", 0.6186, 0.3508, 0.6287], ["O", 0.6696, 0.2809, 0.7192], ["O", 0.0749, 0.3415, 0.6868], ["O", 0.7732, 0.9135, 0.6834], ["Ti", 0.5528, 0.3538, 0.6838], ["O", 0.836, 0.7195, 0.6289], ["Ti", 0.9066, 0.9414, 0.716], ["O", 0.3544, 0.6458, 0.7351], ["O", 0.0221, 0.7678, 0.8452], ["O", 0.4201, 0.271, 0.6914], ["O", 0.248, 0.1853, 0.6354], ["O", 0.4544, 0.5412, 0.8936], ["Y", 0.2623, 0.6092, 0.8896], ["O", 0.2938, 0.4316, 0.6436], ["O", 0.8467, 0.9718, 0.5948], ["O", 0.4541, 0.3271, 0.9779], ["O", 0.2459, 0.4363, 0.7303], ["Ti", 0.6677, 0.1415, 0.7555], ["O", 0.5448, 0.7677, 0.6968], ["O", 0.6814, 0.4727, 0.8589], ["Ti", 0.5934, 0.4155, 0.8129], ["O", 0.6984, 0.8477, 0.7949], ["O", 0.4397, 0.5367, 0.5625], ["Ti", 0.0705, 0.3958, 0.8479], ["O", 0.6208, 0.1289, 0.9873], ["O", 0.2979, 0.6689, 0.8173], ["O", 0.0231, 0.8245, 0.5954], ["O", 0.3542, 0.6746, 0.6379], ["O", 0.2121, 0.4714, 0.5442], ["O", 0.2902, 0.8122, 0.895], ["O", 0.9044, 0.3917, 0.8652], ["O", 0.2263, 0.1592, 0.7217], ["Ti", 0.7812, 0.3836, 0.9013], ["O", 0.4998, 0.5092, 0.6967], ["Ti", 0.3022, 0.5699, 0.6792], ["Ti", 0.5422, 0.8847, 0.8161], ["O", 0.9372, 0.5943, 0.6978], ["Ti", 0.8631, 0.0655, 0.9073], ["O", 0.208, 0.7221, 0.522], ["O", 0.4605, 0.8181, 0.5679], ["O", 0.6542, 0.2621, 0.8054], ["Ti", 0.4809, 0.9743, 0.5782], ["Ti", 0.2217, 0.1396, 0.576], ["O", 0.3609, 0.9572, 0.966], ["O", 0.5197, 0.2882, 0.8711], ["Ti", 0.1232, 0.5999, 0.5482], ["O", 0.076, 0.0744, 0.5876], ["Ti", 0.9338, 0.6542, 0.8991], ["O", 0.2988, 0.4877, 0.9502], ["Ti", 0.0637, 0.4825, 0.7197], ["O", 0.8183, 0.5545, 0.93], ["Ti", 0.1183, 0.1396, 0.9178], ["O", 0.6059, 0.6138, 0.491], ["Ti", 0.7335, 0.0287, 0.6332], ["O", 0.6053, 0.8975, 0.6319], ["O", 0.0602, 0.5553, 0.8847], ["O", 0.9618, 0.1847, 0.9442], ["Ti", 0.3661, 0.1744, 0.8708], ["O", 0.6095, 0.6549, 0.6178], ["O", 0.3602, 0.9204, 0.7195], ["O", 0.3221, 0.2873, 0.9084], ["O", 0.3264, 0.0276, 0.5666], ["O", 0.4936, 0.0614, 0.8858], ["O", 0.5039, 0.7472, 0.7814], ["Ti", 0.5498, 0.6315, 0.7346], ["O", 0.1446, 0.6045, 0.6831], ["Ti", 0.8918, 0.8502, 0.5568], ["Ti", 0.0375, 0.9661, 0.6302], ["O", 0.1676, 0.8212, 0.7749], ["O", 0.8192, 0.0999, 0.7468], ["O", 0.8831, 0.3685, 0.4895], ["Ti", 0.617, 0.1582, 0.8584], ["O", 0.0252, 0.0191, 0.8945], ["O", 0.6596, 0.5197, 0.7697], ["Ti", 0.9896, 0.6884, 0.6475], ["O", 0.6482, 0.6283, 0.9805], ["O", 0.1861, 0.9462, 0.6529], ["O", 0.0507, 0.5985, 0.6033], ["O", 0.9766, 0.7512, 0.9435], ["Ti", 0.3629, 0.4041, 0.5436], ["O", 0.3265, 0.2048, 0.8132], ["Ti", 0.8288, 0.8389, 0.8253], ["O", 0.9956, 0.8354, 0.6827], ["Y", 0.6244, 0.6406, 0.9029], ["O", 0.3687, 0.8726, 0.4833], ["O", 0.687, 0.2682, 0.5272], ["O", 0.4938, 0.7681, 0.9475], ["Y", 0.8949, 0.2415, 0.7003], ["O", 0.8763, 0.6537, 0.7865], ["O", 0.8142, 0.9783, 0.8597], ["Ti", 0.0355, 0.7238, 0.7865], ["O", 0.1473, 0.6286, 0.9823], ["Ti", 0.2851, 0.0383, 0.6817], ["O", 0.9017, 0.4175, 0.7405], ["O", 0.1068, 0.2746, 0.8829], ["O", 0.4193, 0.0159, 0.6462], ["Ti", 0.4194, 0.8883, 0.9142], ["O", 0.3714, 0.9103, 0.8124], ["O", 0.7901, 0.9915, 0.9543], ["O", 0.9818, 0.0604, 0.6824], ["Ti", 0.5082, 0.9272, 0.6872], ["O", 0.9566, 0.9253, 0.511], ["O", 0.7767, 0.7638, 0.5272], ["Ti", 0.602, 0.2542, 0.5794], ["O", 0.5861, 0.0419, 0.7173], ["O", 0.6005, 0.0526, 0.8086], ["O", 0.4488, 0.279, 0.5707], ["Ti", 0.2903, 0.5216, 0.787], ["Ti", 0.4428, 0.3936, 0.924], ["O", 0.0823, 0.3193, 0.7928], ["O", 0.8351, 0.3684, 0.97], ["O", 0.6071, 0.0963, 0.5976], ["Ti", 0.8175, 0.5592, 0.7439], ["Ti", 0.2553, 0.3092, 0.6789], ["O", 0.7106, 0.6446, 0.7063], ["O", 0.1166, 0.0665, 0.801], ["O", 0.9333, 0.8695, 0.7732], ["O", 0.2501, 0.0633, 0.8876], ["O", 0.4452, 0.4646, 0.7944], ["Y", 0.1647, 0.9226, 0.845], ["O", 0.7867, 0.1689, 0.6479], ["O", 0.7533, 0.2004, 0.8925], ["O", 0.5369, 0.0155, 0.5221], ["O", 0.2503, 0.2526, 0.5292], ["Ti", 0.4643, 0.6715, 0.5932], ["Ti", 0.1868, 0.1922, 0.7816], ["O", 0.1142, 0.1088, 0.4897], ["O", 0.7981, 0.7244, 0.8704], ["O", 0.2321, 0.4587, 0.8394], ["Ti", 0.6909, 0.7492, 0.6547], ["Ti", 0.3315, 0.7899, 0.7717], ["O", 0.5472, 0.8246, 0.8711], ["O", 0.1759, 0.11, 0.975], ["O", 0.4219, 0.4074, 0.4878]]}, "definitions": "The barrier for holes is the channel's valence edge less the insulator's, and that for electrons is the insulator's conduction edge less the channel's. By our own rule, the glass's valence edge passes over one filled level for every 20 anions, which in oxides usually puts it 0.2 to 0.7 eV under the highest, and with nitrogen can put it further. Its conduction edge passes over up to as many empty levels that are spread over fewer than ten atoms.", "run_times": ["r²SCAN and HSE06 on the channel's crystal in our DFT code (8 atoms): 227 s on 16 vCPUs (AMD EPYC).", "melt, quench and vibrations of the glass with PET-MAD, 6 runs (106 atoms): 1,101 to 1,842 s each on 4 vCPUs (AMD EPYC, Intel Xeon).", "r²SCAN relaxation of the glass in our DFT code, 6 runs (106 atoms): 194 to 820 s each on 16 vCPUs (Intel Xeon).", "levels of the glass in our DFT code, once with HSE06 and twice with dielectric-dependent PBE0, 6 runs (106 atoms): 251 to 844 s each on 16 vCPUs (AMD EPYC, Intel Xeon).", "melt and quench of the insulator on the channel with PET-MAD, 10 runs (225 atoms): 812 to 1,504 s each on 16 vCPUs (AMD EPYC, Intel Xeon).", "r²SCAN relaxation of the stack in our DFT code, 10 runs (225 atoms): 201 to 910 s each on 16 vCPUs (AMD EPYC, Intel Xeon)."]}